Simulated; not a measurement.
{"formula": "C8H16Cl3N4S2Sb", "space_group": "P-1", "property": "relaxed structure and formation energy", "method": {"name": "r²SCAN+rVV10", "program": "dft", "known_error": "On molecular and organic crystals with hydrogen in our tests, none with a Hubbard U, it put 14 formation energies 0.1 eV per atom below their measured enthalpies, and made volumes 5% too small, on average. Its competing phases and elements may have used any of our builds. Put on one zero, their energies agreed within 0.13 meV per atom in nine of ten, but about one magnetic run in fifty ended in another state."}, "notes": ["The values with spin–orbit coupling rest on a further run, with no atom moved. All the others leave it out.", "The hull is built from a list of measured and predicted phases of these elements, in the same method. Most of those were relaxed by a learned potential and then loosely by DFT, which in a few left the potential's cell as it was.", "The formation energy leaves out zero-point energy, which matters with so much hydrogen, and in our tests those of compounds rich in N–H bonds lay 0.06 to 0.19 eV per atom below their measured enthalpies.", "The cohesive energy is relative to free atoms, and not to free molecules.", "An organic compound can lie far above the hull and still keep, since its bonds change only over high barriers.", "The groups are judged by their atoms' distances, and leave out bonds to metals.", "A label such as N1 counts that element's sites, in the structure's order.", "Our list of phases has no other structure of this formula, so none was compared.", "In a crystal of molecules, the gap in r²SCAN+rVV10 was typically 35 to 45% narrower than by G₀W₀ in our tests."], "values": {"formation_energy_eV_per_atom": -0.288, "energy_above_hull_meV_per_atom": 176, "cohesive_energy_eV_per_atom": 4.14, "band_gap_eV": 3.14, "gap_is_direct": false, "least_direct_gap_eV": 3.23, "density_g_per_cm3": 1.87, "volume_Å3_per_atom": 12.05, "magnetic_order": "none", "formation_energy_with_spin_orbit_eV_per_atom": -0.287, "band_gap_with_spin_orbit_eV": 3.07, "least_direct_gap_with_spin_orbit_eV": 3.14, "covalent_groups_of_non_metals_per_formula_unit": {"C4H8N2S": 2}, "dimensions_of_bonding": 0, "is_polar": false, "nearest_neighbours_Å": {"N–H": 1.02, "H–C": 1.09, "N–C": 1.31, "C–S": 1.75, "H–Cl": 2.19, "Sb–S": 2.51, "Sb–Cl": 2.55}, "neighbours": {"N1, N2, N3 and N4": "1 H at 1.02 Å and 2 C at 1.31 to 1.46 Å (C–N–C 123°)", "H1, H3, H4, H6, H7, H8, H9, H10, H11, H12, H14 and H15": "1 C at 1.09 to 1.10 Å", "H2": "1 N at 1.02 Å, facing 1 Cl at 2.25 Å (N–H···Cl 156°)", "H5, H13 and H16": "1 N at 1.02 Å, facing 1 Cl at 2.19 to 2.20 Å (N–H···Cl 156 to 174°)", "Sb": "2 S at 2.51 and 2.59 Å and 3 Cl (1 at 2.55, 1 at 2.67 and 1 at 2.92 Å)", "C1, C4, C6 and C8": "2 H at 1.09 to 1.10 Å (107 to 109° apart), 1 N at 1.46 Å and 1 C at 1.52 Å (N–C–C 109 to 110°)", "C2 and C7": "2 H at 1.09 Å (109° apart) and 2 C at 1.52 Å (C–C–C 109 to 110°)", "C3 and C5": "2 N at 1.31 to 1.32 Å (121 to 122° apart) and 1 S at 1.75 Å", "S1 and S2": "1 C at 1.75 Å and 1 Sb at 2.51 to 2.59 Å (C–S–Sb 103 to 104°)", "Cl1": "1 Sb at 2.55 Å", "Cl2": "1 H at 2.19 Å (bonded to another atom) and 1 Sb at 2.67 Å", "Cl3": "3 H (1 at 2.19, 1 at 2.20 and 1 at 2.25 Å) (bonded to other atoms) and 1 Sb at 2.92 Å"}, "lowest_mixture_of_other_formulas": [{"formula": "NH4Cl", "space_group": "P-43m", "share_of_atoms": 0.529, "formation_energy_eV_per_atom": -0.706, "structure_is_from": "the Materials Project"}, {"formula": "NH4SbS2", "space_group": "C2/c", "share_of_atoms": 0.235, "formation_energy_eV_per_atom": -0.381, "structure_is_from": "our own calculations"}, {"formula": "C", "share_of_atoms": 0.235}], "energy_above_that_mixture_meV_per_atom": 176}, "structure": {"cell": {"a": 7.4, "b": 10.224, "c": 11.839, "alpha": 72.31, "beta": 84.71, "gamma": 73.73}, "sites": [["N", "2i", 0.04, 0.1881, 0.4709], ["N", "2i", 0.2359, 0.2815, 0.964], ["N", "2i", 0.3457, 0.1915, 0.4885], ["N", "2i", 0.4435, 0.2325, 0.8159], ["H", "2i", 0.0569, 0.5919, 0.6077], ["H", "2i", 0.0665, 0.8571, 0.4929], ["H", "2i", 0.0952, 0.703, 0.6886], ["H", "2i", 0.1411, 0.5001, 0.8786], ["H", "2i", 0.1328, 0.2514, 0.0209], ["H", "2i", 0.1667, 0.4187, 0.2277], ["H", "2i", 0.2375, 0.2294, 0.2613], ["H", "2i", 0.234, 0.4545, 0.0214], ["H", "2i", 0.3015, 0.411, 0.4092], ["H", "2i", 0.3783, 0.6385, 0.2546], ["H", "2i", 0.3822, 0.4422, 0.7058], ["H", "2i", 0.451, 0.5446, 0.8553], ["H", "2i", 0.4657, 0.1491, 0.5379], ["H", "2i", 0.4764, 0.2987, 0.3421], ["H", "2i", 0.4446, 0.6278, 0.0507], ["H", "2i", 0.4872, 0.8387, 0.2285], ["Sb", "2i", 0.0149, 0.0602, 0.8029], ["C", "2i", 0.0051, 0.3111, 0.3659], ["C", "2i", 0.1892, 0.3187, 0.2989], ["C", "2i", 0.2024, 0.1359, 0.526], ["C", "2i", 0.2534, 0.426, 0.9386], ["C", "2i", 0.3249, 0.1947, 0.9017], ["C", "2i", 0.3366, 0.3127, 0.383], ["C", "2i", 0.4453, 0.4338, 0.8836], ["C", "2i", 0.4773, 0.3733, 0.7788], ["S", "2i", 0.2386, 0.9829, 0.6482], ["S", "2i", 0.2922, 0.0241, 0.9373], ["Cl", "2i", 0.0075, 0.3208, 0.7041], ["Cl", "2i", 0.135, 0.778, 0.8939], ["Cl", "2i", 0.2814, 0.9181, 0.3543]], "relaxed_in": "r²SCAN+rVV10", "before_relaxation": {"source": "a measured one from the Crystallography Open Database", "space_group": "P-1", "cell": {"a": 7.51, "b": 10.33, "c": 12.121, "alpha": 71.36, "beta": 84.25, "gamma": 73.61}, "sites": [["N", "2i", 0.0468, 0.1852, 0.4735], ["N", "2i", 0.2387, 0.2699, 0.962], ["N", "2i", 0.3457, 0.1875, 0.4933], ["N", "2i", 0.4471, 0.2232, 0.8186], ["H", "2i", 0.0362, 0.6056, 0.6102], ["H", "2i", 0.0421, 0.8542, 0.5007], ["H", "2i", 0.0696, 0.699, 0.6822], ["H", "2i", 0.16, 0.4804, 0.8939], ["H", "2i", 0.1644, 0.2401, 0.0168], ["H", "2i", 0.1816, 0.3993, 0.2414], ["H", "2i", 0.2431, 0.233, 0.2774], ["H", "2i", 0.2578, 0.4299, 0.0145], ["H", "2i", 0.3015, 0.3967, 0.4123], ["H", "2i", 0.3873, 0.6439, 0.2389], ["H", "2i", 0.4078, 0.427, 0.7174], ["H", "2i", 0.4367, 0.5254, 0.85], ["H", "2i", 0.447, 0.149, 0.532], ["H", "2i", 0.4595, 0.3038, 0.3529], ["H", "2i", 0.4596, 0.6201, 0.064], ["H", "2i", 0.4925, 0.8366, 0.2165], ["Sb", "2i", 0.0215, 0.0577, 0.8004], ["C", "2i", 0.0166, 0.3083, 0.3686], ["C", "2i", 0.198, 0.3134, 0.307], ["C", "2i", 0.2035, 0.1333, 0.5291], ["C", "2i", 0.2618, 0.4109, 0.9408], ["C", "2i", 0.3276, 0.1851, 0.8999], ["C", "2i", 0.3382, 0.3104, 0.3902], ["C", "2i", 0.4408, 0.4256, 0.8799], ["C", "2i", 0.4834, 0.3646, 0.7839], ["S", "2i", 0.2349, 0.98, 0.6501], ["S", "2i", 0.2891, 0.018, 0.9324], ["Cl", "2i", 0.0162, 0.3133, 0.7037], ["Cl", "2i", 0.1311, 0.7765, 0.8932], ["Cl", "2i", 0.2829, 0.9118, 0.3572]]}}, "measured": ["Measured at an unlisted temperature: a = 7.510 Å, b = 10.330 Å, c = 12.121 Å, α = 71.36°, β = 84.25° and γ = 73.61° (Razak et al., Acta Crystallographica C, 2002; COD 2012536). The relaxed volume is 4.2% smaller. In the measured cell, the relaxed fractional coordinates put every atom but H within 0.15 Å of its measured place, and every H within 0.30 Å. A measured place of H is often rough, above all where it was found with X-rays, which hardly see H and put it too near the atom that it is bonded to."], "notes_on_the_results": {"notes": ["DFT reaches this structure both by itself and after a learned potential has taken the relaxation's first steps. No distortion of lower symmetry was looked for, except any that an order of spins or orbitals brings, so the crystal may be unstable against one.", "The strongest bonds, judged by their lengths, form separate SbC₈N₄H₁₆S₂Cl₃ groups, and the shortest contact between those is H–Cl at 2.19 Å. Between atoms other than H it is N–Cl at 3.15 Å.", "The formation energy is relative to N₂ molecules, H₂ molecules, rhombohedral Sb, graphite, orthorhombic S₈ and Cl₂ molecules.", "No moments survive from a start with parallel spins.", "The band gap is indirect, from a point near k = (−0.31, 0.36, 0.42) to the zone-boundary point k = (0, 0, 0.5). The least direct gap lies at a point near k = (−0.15, 0.28, 0.4). Here k is in the reciprocal axes of the conventional cell."]}, "run_times": {"relaxation_and_ground_state": ["The learned potential PET-MAD, first guess at the structure, which DFT may not use (68 atoms): 49 s on 4 vCPUs (Intel Xeon).", "r²SCAN+rVV10 single point, 3 runs (68 atoms, 12 k-points): from 7 s to 35 s (spin-polarised) on 16 vCPUs, summing to 55 s.", "r²SCAN+rVV10 relaxation, 4 runs (68 atoms): from 9 s (12 k-points, 2 steps) to 83 s (60 k-points, 2 steps) on 16 vCPUs, summing to 2.8 min.", "r²SCAN+rVV10 single point with band energies, 3 runs (68 atoms, 12 k-points): from 20 s (bands at 30 k-points) to 91 s (bands at 84 k-points) on 16 vCPUs (Intel Xeon), summing to 2.6 min.", "r²SCAN+rVV10+SOC single point with band energies (68 atoms, 12 k-points, bands at 14 k-points): 32 s on 16 vCPUs (AMD EPYC).", "Together these used 1.9 vCPU-hours."]}}